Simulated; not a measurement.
{"formula": "Pr3NiGa10", "space_group": "Pmmm", "property": "plasma frequency and Fermi velocity", "method": {"name": "r²SCAN", "program": "Our DFT code and BoltzTraP2 26.3.1", "known_error": "In our tests on 28 metals, its plasma frequencies missed the measured ones by 13% in the median and were mostly too high, most of all in the magnets Fe and FeSn, at 1.7 and 2.6 times the measured."}, "notes": ["BoltzTraP2 interpolated the bands from 891 irreducible k-points. The sums over the Fermi surface are at 300 K, without spin–orbit coupling. The plasma frequency is Drude's, unscreened. All electrons are taken to have one mean free path λ, which isn't calculated. Correlations that make electrons heavier are left out.", "The remaining notes are on the crystal's structure and ground state.", "Pr is calculated as trivalent, with its 4f electrons held in the core, so their moment and levels are left out. Its PAW file is pslibrary's, regenerated with an added f projector that was set by agreement with VASP."], "structure": {"cell": {"a": 4.263, "b": 4.282, "c": 15.202}, "sites": [["Pr", "1a", 0, 0, 0], ["Pr", "2s", 0.5, 0, 0.2518], ["Ni", "1d", 0.5, 0, 0.5], ["Ga", "2q", 0, 0, 0.4161], ["Ga", "2r", 0, 0.5, 0.1583], ["Ga", "2r", 0, 0.5, 0.3177], ["Ga", "2t", 0.5, 0.5, 0.0809], ["Ga", "2t", 0.5, 0.5, 0.4159]], "relaxed_in": "r²SCAN", "starting_structure": "a calculated one from the Materials Project"}, "values": {"plasma_frequency_eV": 3.53, "rms_fermi_velocity_1e5_m_per_s": 6.21, "resistivity_times_mean_free_path_1e-16_ohm_m2": 25.9, "lowest_plasma_frequency_eV": 2.08, "highest_plasma_frequency_eV": 4.08, "resistivity_times_mean_free_path_along_best_axis_1e-16_ohm_m2": 19.4, "resistivity_times_mean_free_path_along_worst_axis_1e-16_ohm_m2": 70.6}, "ground_state": {"method": "r²SCAN", "program": "our DFT code", "energy_above_hull_meV_per_atom": 0, "magnetic_order_without_4f_moments": "none"}, "notes_on_the_results": {"notes": ["The plasma frequency is 4.08 eV along a, 4.07 along b and 2.08 along c, with a root mean square of 3.53. On their own k-mesh, these sums have 0.25 states per eV and atom at the Fermi level.", "The resistivity times λ is 19.4 × 10⁻¹⁶ Ω m² along b, 20.0 along a and 70.6 along c, with a harmonic mean of 25.9."]}, "run_times": {"this_property": ["Our DFT code, r²SCAN single point with band energies, 7 runs (14 atoms, 168 k-points): from 17 s (bands at 66 k-points) to 43 s (bands at 891 k-points) on 16 vCPUs (AMD EPYC), summing to 3.7 min.", "BoltzTraP2, band interpolation and Boltzmann transport, 4 runs (14 atoms, 5 bands): from 3 s (66 irreducible k-points) to 6 s (891 irreducible k-points) on 4 vCPUs (Intel Xeon), summing to 19 s.", "Together these used 60 vCPU-minutes."]}}